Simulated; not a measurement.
{"formula": "Na3PtRh3O8", "space_group": "R-3m", "property": "relaxed structure and formation energy", "method": {"name": "r²SCAN", "program": "dft", "known_error": "On oxides and halides in our tests, it missed measured formation enthalpies by 0.07 eV per atom and volumes by 1% on average. Its competing phases and elements may have used any of our builds. Put on one zero, their energies agreed within 0.13 meV per atom in nine of ten, but about one magnetic run in fifty ended in another state."}, "notes": ["A learned potential took the relaxation's first steps, and DFT finished it. No distortion of lower symmetry was looked for, except any that an order of spins or orbitals brings, so the crystal may be unstable against one.", "The values with spin–orbit coupling rest on a further run, with no atom moved. All the others leave it out.", "The hull is built from a list of measured and predicted phases of these elements, in the same method. Most of those were relaxed by a learned potential and then loosely by DFT, which in a few left the potential's cell as it was.", "In our tests the cohesive energies of 22 transition metals missed by 0.4 eV per atom on average, and a compound carries its elements' errors in proportion.", "A label such as O1 counts that element's sites, in the structure's order.", "The formation energy is relative to bcc Na, fcc Pt, fcc Rh and O₂ molecules.", "Our list of phases has no other structure of this formula, so none was compared.", "In our tests on compounds of Rh, Ir, Pd, Pt or Au with oxygen or a halogen, the gap in r²SCAN was typically 30 to 50% narrower than HSE06's, which may itself be too wide."], "structure": {"cell": {"a": 6.196, "c": 15.658}, "sites": [["Na", "9d", 0.5, 0, 0.5], ["Pt", "3a", 0, 0, 0], ["Rh", "9e", 0.5, 0, 0], ["O", "6c", 0, 0, 0.2668], ["O", "18h", 0.1646, 0.8354, 0.0646]], "relaxed_in": "r²SCAN", "before_relaxation": {"source": "a calculated one from the Alexandria database", "space_group": "R-3m", "cell": {"a": 6.301, "c": 15.897}, "sites": [["Na", "9d", 0.5, 0, 0.5], ["Pt", "3a", 0, 0, 0], ["Rh", "9e", 0.5, 0, 0], ["O", "6c", 0, 0, 0.2675], ["O", "18h", 0.1648, 0.8352, 0.0638]]}}, "values": {"formation_energy_eV_per_atom": -1.22, "energy_above_hull_meV_per_atom": 15, "cohesive_energy_eV_per_atom": 4.42, "band_gap_eV": 1.7, "gap_is_direct": false, "least_direct_gap_eV": 1.72, "density_g_per_cm3": 6.7, "volume_Å3_per_atom": 11.57, "magnetic_order": "none", "formation_energy_with_spin_orbit_eV_per_atom": -1.227, "band_gap_with_spin_orbit_eV": 1.73, "least_direct_gap_with_spin_orbit_eV": 1.74, "dimensions_of_bonding": 3, "is_polar": false, "nearest_neighbours_Å": {"Pt–O": 2.04, "Rh–O": 2.06, "Na–O": 2.38}, "neighbours": {"Na": "6 O (2 at 2.38 and 4 at 2.39 Å) [NaO₆ octahedron, angles 80 to 100°]", "Pt": "6 O at 2.04 Å [PtO₆ octahedron, angles 83 to 97°]", "Rh": "6 O (4 at 2.06 and 2 at 2.07 Å) [RhO₆ octahedron, angles 81 to 99°]", "O1": "3 Rh at 2.07 Å and 3 Na at 2.38 Å", "O2": "1 Pt at 2.04 Å, 2 Rh at 2.06 Å and 2 Na at 2.39 Å"}, "shortest_distances_of_other_pairs_Å": {"Na–Na": 3.1, "Pt–Rh": 3.1, "Rh–Rh": 3.1, "Na–Pt": 3.16, "Na–Rh": 3.16}, "lowest_mixture_of_other_formulas": [{"formula": "NaRh2O4", "space_group": "Pnma", "share_of_atoms": 0.467, "formation_energy_eV_per_atom": -1.208, "structure_is_from": "the Materials Project"}, {"formula": "NaRhO2", "space_group": "R-3m", "share_of_atoms": 0.267, "formation_energy_eV_per_atom": -1.351, "structure_is_from": "the Materials Project"}, {"formula": "Na2PtO3", "space_group": "Fddd", "share_of_atoms": 0.16, "formation_energy_eV_per_atom": -1.335, "structure_is_from": "the Materials Project"}, {"formula": "NaPt3O4", "space_group": "Pm-3n", "share_of_atoms": 0.107, "formation_energy_eV_per_atom": -0.91, "structure_is_from": "the Materials Project"}], "energy_above_that_mixture_meV_per_atom": 15}, "notes_on_the_results": {"notes": ["Through its 6 O, Na shares edges with 4 Na, 2 Pt and 4 Rh, and corners with 6 Rh. Through its 6 O, Pt shares edges with 6 Na and 6 Rh. Through its 6 O, Rh shares edges with 4 Na, 2 Pt and 4 Rh, and corners with 6 Na.", "No moments survive from a start with parallel spins.", "The band gap is indirect, from a point near k = (0, 0.33, 1.17) to a point near k = (0, 0.43, 1). At their nearest, the two edges' k-points lie 0.13 Å⁻¹ apart. The least direct gap lies at a point near k = (0, 0.43, 1). Here k is in the reciprocal axes of the conventional cell."]}, "run_times": {"relaxation_and_ground_state": ["The learned potential PET-MAD, first guess at the structure, which DFT may not use (15 atoms): 19 s on 4 vCPUs (Intel Xeon).", "r²SCAN single point, 3 runs (15 atoms): from 4 s (50 k-points) to 7 s (4×4×4 k-mesh, spin-polarised) on 4 vCPUs (AMD EPYC), summing to 17 s.", "r²SCAN relaxation (15 atoms, 4×4×4 k-mesh, 6 steps): 8 s on 4 vCPUs (AMD EPYC).", "r²SCAN single point with band energies, 3 runs (15 atoms, 4×4×4 k-mesh): from 6 s (bands at 22 k-points) to 25 s (bands at 61 k-points) on 4 vCPUs, summing to 50 s.", "r²SCAN+SOC single point with band energies (15 atoms, 50 k-points, bands at 11 k-points): 11 s on 16 vCPUs (Intel Xeon).", "Together these used 9.2 vCPU-minutes."]}}